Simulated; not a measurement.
{"formula": "BaCuSi2P3", "space_group": "P2_1/m", "property": "point defect", "of": {"defect": "Si vacancy"}, "method": {"name": "HSE06 supercell at one k-point, with the atoms held where r²SCAN left them after a search in PBEsol, and corrected for its size", "program": "VASP 6.6.1, with our DFT code for the band gap and the permittivities, and pydefect 0.10.1 for the correction", "known_error": "This sort of defect wasn't checked systematically, but donors' levels deeper than 0.1 eV were 0.3 eV from measured ones on average, and anion vacancies' 0.5 eV."}, "notes": ["Charges from +2 to −4 were calculated, in a supercell of 56 atoms whose images lie 9.5 Å apart. There, at one mean-value k-point, away from Γ, VASP relaxed 24 defect structures with PBEsol, and then, with r²SCAN, the best at each charge that the defect held. A relaxation stops, often at its first step in the second functional, once it is predicted to gain under 4 meV more in the first or 8 meV in the second, and that gain is counted. One that runs out of steps may have up to 50 meV left. The size correction (after Kumagai and Oba) uses a static permittivity of 13.0 to 17.2 by axis."], "caution": "Some of these results are doubtful; see the notes after them.", "structure": {"cell": {"a": 4.56, "b": 10.198, "c": 6.97, "beta": 109.24}, "sites": [["Ba", "2e", 0.2207, 0.25, 0.0088], ["Cu", "2e", 0.4138, 0.25, 0.5973], ["Si", "4f", 0.231, 0.559, 0.5274], ["P", "2e", 0.9147, 0.25, 0.3685], ["P", "4f", 0.3785, 0.5539, 0.2467]], "relaxed_in": "r²SCAN", "starting_structure": "a calculated one from the Open Quantum Materials Database"}, "values": {"host_band_gap_eV": 1.14, "stable_charges": [2, 0], "further_charges_may_be_stable": true, "transition_levels": [{"charges": "+2/0", "above_valence_band_eV": 0.26, "below_conduction_band_eV": 0.87}]}, "ground_state": {"method": "r²SCAN", "program": "our DFT code", "energy_above_hull_meV_per_atom": 8, "magnetic_order": "none"}, "notes_on_the_results": {"notes": ["VASP then ran HSE06 on five of the defect's structures and on the perfect cell, with the atoms held. Those are the states that were stable in r²SCAN or might become so, and the hybrid hasn't tested any other charge. The valence-band top is the perfect cell's highest level, moved by r²SCAN's step from its k-point to the true top, and the gap of 1.1 eV is HSE06's by our DFT code.", "As the Fermi level rises through the gap, the defect's charge goes from +2 to 0. (+2/0) lies 0.26 eV above the valence-band top and 0.87 eV below the conduction-band bottom. It takes more than one electron at once (negative U), and there the charge +1 lies 0.16 eV higher. No negative state was found to be stable in the gap (though the crossing (0/−1) lies only 0.39 eV inside the conduction band).", "Counting from the valence-band top, the study from r²SCAN's energies, in the same gap, has (+2/0) at 0.30 eV.", "At a charge of 0, one P atom nearby moves 2.2 Å, into the empty site, and then has 2 P at 2.22 Å, 1 Si at 2.36 Å and 1 Cu at 2.37 Å. At a charge of +2, one P atom nearby moves 2.0 Å, into the empty site, and then has 2 P at 2.22 to 2.25 Å, 1 Cu at 2.35 Å and 1 Si at 2.39 Å.", "That near the valence-band top, and at so high a charge, (+2/0) may not lie in the gap at all, given the error of the correction for the cell's size.", "At a charge of 0 and +2 it has in effect become P on Si's site beside a vacancy of P. No barrier to that change was calculated, so a plain vacancy may persist, with other levels. Only the nearest neighbours are listed, so longer bonds may be left out.", "The study in r²SCAN has these doubts, which the hybrid hasn't tested. Two or more of the vacancy's holes can bond the anions around it in many ways, and the search began from few of those. In our tests on cations' vacancies a wider one lowered some states by over 1 eV, and changed the stable charges of 25 of 38, mostly by adding a positive one low in the gap. So at the charges that hold that many holes the energy may be too high, and a stable charge or a level may be missing or wrong.", "The remaining notes are on the crystal's structure and ground state.", "At its size, the gap in r²SCAN is typically 20 to 40% too narrow, by our tests, and can be under half the real one."]}, "run_times": {"this_property": ["Our DFT code, r²SCAN single point (14 atoms, 40 k-points): 11 s on 4 vCPUs (AMD EPYC).", "Our DFT code, HSE06 single point with band energies (14 atoms, 48 k-points, bands at 2 k-points): 2.7 min on 16 vCPUs (AMD EPYC).", "Our DFT code, r²SCAN single point with band energies (14 atoms, 81 k-points, bands at 4 k-points): 10 s on 4 vCPUs (AMD EPYC).", "Our DFT code, r²SCAN DFPT Γ-point phonons, permittivity and Born charges with their ground state (14 atoms, 90 k-points, further k-points of its own for the field's response): 2.5 min on 16 vCPUs (AMD EPYC).", "pydefect, finite-size charge corrections, 29 runs: 2 to 3 s each on 4 vCPUs, summing to 63 s.", "Its runs, timed or not, include those on the perfect crystal, and the semilocal search for the defect's structures."]}}